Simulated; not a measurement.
{"formula": "La3Bi13Ti12O48", "space_group": "P1", "property": "refractive index and optical absorption", "method": {"name": "r²SCAN by independent particles, moved to HSE06's gap, without excitons, local fields, phonons or spin–orbit coupling", "program": "dft", "known_error": "In our tests on 54 crystals with direct gaps over 1.2 eV, it missed the refractive index measured below the gap by 3% on average, while Abbe numbers were about a quarter too high, and absorption near the edge was often only half the measured."}, "notes": ["If p, d or f levels of Bi form a band edge, spin–orbit coupling mixes them, which can brighten a weak or forbidden transition, though not one that parity forbids, and can shrink the spread between polarisations. r²SCAN misplaces the f levels of La, so the transitions from or to them are unreliable.", "The onsets share the error of HSE06's gap. In our tests on 25 oxides of early transition metals to which it gave 2 to 4 eV, HSE06 missed the measured gap, mostly an edge of absorption, by 0.4 eV on average, and was usually too wide.", "Coordinates of k are in the reciprocal axes of the conventional cell."], "caution": "Some of these results are doubtful; see the notes after them.", "values": {"refractive_index_at_long_wavelengths": 2.34, "electronic_permittivity": 5.47, "refractive_index_at_589_nm": 2.42, "refractive_index_at_589_nm_by_polarisation": {"nearly perpendicular to the ab plane": 2.4, "at 3° from a": 2.41, "at 3° from b": 2.45}, "birefringence_at_long_wavelengths": 0.038, "birefringence_at_589_nm": 0.046, "abbe_number": 24, "onset_of_direct_absorption_at_1_per_μm_eV": 4.19, "onset_above_band_gap_eV": 0.43, "onset_of_direct_absorption_at_10_per_μm_eV": 4.62, "direct_absorption_at_589_nm_per_μm": 0, "efficiency_of_an_ideal_solar_cell_0.5_μm_thick_by_direct_absorption_percent": 0.0}, "measured": ["Measured on Bi3.25La0.75Ti3O12 (alloy): refractive index 2.49 (film, at 532 nm).", "Measured on Bi3.25La0.75Ti3O12 (alloy): refractive index 2.39 (film, at 800 nm)."], "structure": {"cell": {"a": 5.434, "b": 10.818, "c": 16.824, "alpha": 89.97, "beta": 80.91, "gamma": 89.84}, "sites": [["La", "1a", -0.0001, 0.0015, 0.0004], ["La", "1a", 0.0002, 0.5037, 0.002], ["La", "1a", 0.4983, 0.2551, 0.9995], ["Bi", "1a", 0.1839, 0.0069, 0.7385], ["Bi", "1a", 0.1883, 0.5075, 0.7408], ["Bi", "1a", 0.3438, 0.994, 0.4494], ["Bi", "1a", 0.346, 0.4937, 0.4497], ["Bi", "1a", 0.4209, 0.7435, 0.2966], ["Bi", "1a", 0.4227, 0.2442, 0.2957], ["Bi", "1a", 0.5306, 0.7596, 0.0143], ["Bi", "1a", 0.6866, 0.2508, 0.7387], ["Bi", "1a", 0.6869, 0.7487, 0.7402], ["Bi", "1a", 0.845, 0.2652, 0.4499], ["Bi", "1a", 0.8448, 0.7651, 0.4497], ["Bi", "1a", 0.9214, 0.0161, 0.2954], ["Bi", "1a", 0.9244, 0.5149, 0.2957], ["Ti", "1a", 0.074, 0.2541, 0.874], ["Ti", "1a", 0.0738, 0.7525, 0.8726], ["Ti", "1a", 0.1983, 0.7538, 0.6164], ["Ti", "1a", 0.1996, 0.2551, 0.6159], ["Ti", "1a", 0.4336, 0.0081, 0.1286], ["Ti", "1a", 0.4332, 0.5014, 0.1296], ["Ti", "1a", 0.5717, 0.507, 0.8752], ["Ti", "1a", 0.5748, 0.002, 0.8727], ["Ti", "1a", 0.6969, 0.0025, 0.6166], ["Ti", "1a", 0.6995, 0.5026, 0.6163], ["Ti", "1a", 0.9349, 0.2531, 0.1277], ["Ti", "1a", 0.9461, 0.7523, 0.1311], ["O", "1a", -0.0003, 0.2785, 0.9888], ["O", "1a", 0.0882, 0.7162, 0.7543], ["O", "1a", 0.0904, 0.2195, 0.7561], ["O", "1a", 0.1083, 0.1337, 0.3728], ["O", "1a", 0.1079, 0.3839, 0.373], ["O", "1a", 0.1091, 0.8837, 0.3726], ["O", "1a", 0.11, 0.6336, 0.3732], ["O", "1a", 0.1744, 0.8852, 0.1131], ["O", "1a", 0.1803, 0.3826, 0.1145], ["O", "1a", 0.2011, 0.6318, 0.0976], ["O", "1a", 0.2052, 0.1307, 0.0933], ["O", "1a", 0.2422, 0.2809, 0.5113], ["O", "1a", 0.2427, 0.7812, 0.512], ["O", "1a", 0.2446, 0.604, 0.8836], ["O", "1a", 0.2614, 0.1108, 0.892], ["O", "1a", 0.3333, 0.8638, 0.8594], ["O", "1a", 0.3489, 0.3577, 0.8616], ["O", "1a", 0.374, 0.0314, 0.2337], ["O", "1a", 0.3737, 0.527, 0.235], ["O", "1a", 0.3781, 0.6036, 0.6263], ["O", "1a", 0.3773, 0.1038, 0.6253], ["O", "1a", 0.4396, 0.8644, 0.6514], ["O", "1a", 0.4443, 0.3626, 0.65], ["O", "1a", 0.4957, 0.4793, 0.9882], ["O", "1a", 0.5155, 0.9746, 0.987], ["O", "1a", 0.5849, 0.041, 0.7551], ["O", "1a", 0.5894, 0.5359, 0.7546], ["O", "1a", 0.6073, 0.8742, 0.3729], ["O", "1a", 0.6079, 0.1242, 0.3729], ["O", "1a", 0.6084, 0.374, 0.3727], ["O", "1a", 0.6093, 0.6244, 0.3734], ["O", "1a", 0.6691, 0.8684, 0.1146], ["O", "1a", 0.6809, 0.3737, 0.114], ["O", "1a", 0.7019, 0.6255, 0.0965], ["O", "1a", 0.7037, 0.1237, 0.0949], ["O", "1a", 0.7427, 0.476, 0.5115], ["O", "1a", 0.7438, 0.9757, 0.512], ["O", "1a", 0.7487, 0.6499, 0.8856], ["O", "1a", 0.7616, 0.145, 0.8889], ["O", "1a", 0.8461, 0.398, 0.8633], ["O", "1a", 0.8453, 0.8957, 0.8531], ["O", "1a", 0.8744, 0.2257, 0.2332], ["O", "1a", 0.8778, 0.6526, 0.6259], ["O", "1a", 0.8823, 0.7293, 0.2361], ["O", "1a", 0.8781, 0.152, 0.6271], ["O", "1a", 0.9392, 0.8919, 0.6518], ["O", "1a", 0.9427, 0.392, 0.6501], ["O", "1a", 0.968, 0.7761, 0.9866]], "relaxed_in": "r²SCAN", "starting_structure": "a guess, made by putting other elements into another crystal's structure, and relaxing or resizing it with learned potentials"}, "ground_state": {"method": "r²SCAN", "program": "dft", "energy_above_hull_meV_per_atom": 0, "magnetic_order": "none"}, "notes_on_the_results": {"notes": ["Every transition is moved up by 1.12 eV, which makes the least direct gap 3.95 eV, as in HSE06. The band gap in HSE06 is 3.76 eV, and without phonons nothing is absorbed between the two. The calculated cell is nearly 2 copies of a smaller one, whose bands it folds together, so the least direct gap here may be an indirect gap of that smaller cell.", "The transition across r²SCAN's least direct gap, at the zone-boundary point k = (0, 0, 0.5) in this cell's folded zone, is forbidden or nearly so: its Kane energy 2|p|²/m is under 0.01 eV. The first transition at that point whose mean Kane energy is 1 eV or more lies 0.96 eV higher.", "Some polarisation reaches 1 per μm at 4.16 eV, and at 4.46 eV all of them do, a spread of 0.31 eV. The first polarisation lies at 41° from b and the last nearly perpendicular to the ab plane, 90° apart.", "Up to 11 eV, the mean ε₂, smoothed by 0.1 eV, has peaks of 8.4 at 6.0 eV and 8.2 at 7.7 eV.", "Spin–orbit coupling, which is left out, narrows the band gap by 0.21 eV, and may move the onsets by as much.", "The remaining notes are on the crystal's structure and ground state.", "Without spin–orbit coupling, a wide gap in r²SCAN of an oxide of Bi is typically within about 10% of the measured edge of absorption."]}, "run_times": {"this_property": ["HSE06 single point with band energies (76 atoms, 6 k-points, bands at 7 k-points): 6.0 min on 32 vCPUs (Intel Xeon).", "r²SCAN single point with independent-particle optics (76 atoms, 20 k-points, 640 bands, k·p interpolation between the k-points): 7.0 min on 16 vCPUs (Intel Xeon).", "r²SCAN single point with independent-particle optics (76 atoms, 20 k-points, 1 k-point for the optics, 211 empty bands): 4.0 min on 16 vCPUs (Intel Xeon).", "Together these used 6.1 vCPU-hours."]}}